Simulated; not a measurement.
{"formula": "Sc2Fe3Al", "space_group": "P6_3/mmc", "property": "orbital make-up of the electronic states", "method": {"name": "r²SCAN, with Löwdin's projections of the states", "program": "our DFT code", "known_error": "In our tests on 61 crystals, our DFT code and VASP agreed within 0.05 eV on a centre and 1 point on a share nine times in ten, but another choice of orbitals often changes a share by 10 to 60% of itself, and typically moves a centre by 0.1 eV, or by 0.3 for an early metal's d and 0.7 for a metal's p."}, "notes": ["Our DFT code projects the states on free atoms' orbitals, made orthogonal by Löwdin's method, and our own script averages over energy, so counts and shares are approximate.", "A shell's centre is the mean energy of the middle 80% of its filled states, over all its element's atoms, and its marks are the means around their 10% and 90% points. Its count includes its share of the bonds, so a formally empty shell has one too.", "Energies are from the Fermi level, and states are counted down to −12 eV, or −17 for Sc 3d and Al 3p. A shell may have gaps between its marks, so its centre is a mean and needn't be a level. Weight in a distant band can pull a mark far out, and the centre too.", "Densities of states are of both spins, and are converged to about 5%, except beside narrow peaks and in dips. Those at the Fermi level are averaged over about 0.1 eV, so beside a steep edge they take in its tail.", "The rest of the states lies in shells that aren't named, such as most elements' outer s, or in no orbital, as between the atoms. Most metals' empty p shells aren't projected on, so their neighbours' counts and shares take in part of that weight.", "The d shell of Sc is wide enough to take in part of the neighbours' states, so its weight in the filled states and at the Fermi level can be too high.", "The remaining notes are on the crystal's structure and ground state.", "r²SCAN puts the magnetic metals Cr, Fe and Co too low in energy beside many of their compounds, so one that has been made can seem unstable, most of all where that element is among its competing phases.", "r²SCAN can give a metal moments that are too large, or that the real one lacks, and can choose the wrong order."], "values": {"filled_shells": {"Sc 3d": {"electrons_per_atom": 1.9, "centre_eV": -1.5, "lower_mark_eV": -3.9, "upper_mark_eV": -0.3}, "Fe 3d": {"electrons_per_atom": 6.8, "centre_eV": -2.12, "lower_mark_eV": -3.6, "upper_mark_eV": -0.6}, "Al 3p": {"electrons_per_atom": 2.7, "centre_eV": -2.6, "lower_mark_eV": -4.9, "upper_mark_eV": -0.5}}, "states_at_the_fermi_level_per_eV_per_atom": 0.67, "mean_states_per_eV_per_atom_in_ranges_from_the_fermi_level": {"−1.5 to 0 eV": 1.16, "−0.3 to 0 eV": 0.74, "0 to 0.3 eV": 0.46, "0 to 1.5 eV": 0.68}, "shares_at_the_fermi_level_percent": {"Fe 3d": 43, "Sc 3d": 27, "Al 3p": 12, "the rest": 18}, "states_at_the_fermi_level_per_eV_per_atom_of_its_element": {"Sc 3d": 0.55, "Fe 3d": 0.57, "Al 3p": 0.49}}, "structure": {"cell": {"a": 5.09, "c": 8.172}, "sites": [["Sc", "4f", "1/3", "2/3", 0.0647], ["Fe", "6h", 0.8267, 0.6534, 0.25], ["Al", "2a", 0, 0, 0]], "relaxed_in": "r²SCAN", "starting_structure": "a calculated one from the Alexandria database"}, "ground_state": {"method": "r²SCAN", "program": "our DFT code", "energy_above_hull_meV_per_atom": 10, "magnetic_order": "antiferromagnetic"}, "notes_on_the_results": {"notes": ["Within 1.5 eV of the Fermi level the density of states, per eV and atom and averaged over about 0.1 eV, is highest (1.80) at −0.45 eV. It stays above half of that from −1.23 to −0.23 eV. Within 1.5 eV of the Fermi level it is lowest (0.38) at +0.25 eV."]}, "run_times": {"this_property": ["Our DFT code, r²SCAN single point with density of states (12 atoms, 320 k-points, 1,800-point k-mesh for the density of states, spin-polarised): 58 s on 16 vCPUs (AMD EPYC)."]}}